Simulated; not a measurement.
{"formula": "CeRh3B", "space_group": "Pm-3m", "property": "surface energy and work function", "of": {"face": "(1 1 0)", "terminations": ["CeRhB, with 2 Rh at 1.49 Å beneath it as cut", "2 Rh, with CeRhB at 1.49 Å beneath it as cut"]}, "method": {"name": "r²SCAN on a slab", "program": "dft", "known_error": "In our r²SCAN tests on four faces of Fe and Ni, work functions were 0.25 to 1.0 eV too low, and Fe's mean surface energy matched measurement; other magnets' are untested."}, "notes": ["The slab was started in the crystal's magnetic order, and no other was tried at the face.", "Its f electrons can settle in other orbitals than the crystal's, which isn't checked directly. In our tests that moved a metal's surface energy by about 0.1 J/m², and made an oxide's far too high.", "The surface stress is rough: in our test on one face of a metal, it went from 0.8 to 1.9 N/m with the mesh and the thickness.", "The cut breaks 24.0 Ce–Rh (2.98 Å), 24.0 Rh–Rh (2.98 Å) and 8.0 Rh–B (2.10 Å) bonds per nm², for the two new faces together.", "The slab's two sides differ, so its energy and stress are their means, and any pair of numbers is in the order of the terminations.", "The slab is bare and stoichiometric. A learned potential (PET-OMat) chose its cut and starting positions, from which r²SCAN relaxed it, with its middle held. A reconstruction may have been missed, and no other thickness was tried.", "The remaining notes are on the crystal's structure and ground state.", "r²SCAN leaves the 4f electron of trivalent Ce at the Fermi level, which can make an insulator a metal. A partly filled 4f shell has several states in r²SCAN, and a calculation can end in one that is up to 0.1 eV per atom above the lowest."], "caution": "Some of these results are doubtful; see the notes after them.", "structure": {"cell": {"a": 4.208}, "sites": [["Ce", "1a", 0, 0, 0], ["Rh", "3c", 0, 0.5, 0.5], ["B", "1b", 0.5, 0.5, 0.5]], "relaxed_in": "r²SCAN", "starting_structure": "a measured one from the Crystallography Open Database", "slab": {"atoms": 20, "thickness_A": 11.9, "surface_cell": {"a": 4.21, "b": 5.95, "gamma": 90.0}}}, "values": {"mean_surface_energy_J_per_m2": 1.99, "work_function_eV": [2.64, 3.93], "mean_tensile_surface_stress_averaged_over_directions_N_per_m": 1.3, "outer_atoms_move_out_from_slab_middle_A": [{"Ce": 0.0, "Rh": -0.3, "B": -0.02}, {"Rh": -0.22}]}, "ground_state": {"method": "r²SCAN", "program": "dft", "energy_above_hull_meV_per_atom": 0, "magnetic_order": "ferromagnetic", "kind_of_order_is_decided_in_this_method": false}, "notes_on_the_results": {"notes": ["Those differ slightly, which adds to the error of any difference between the runs, and can by itself fail a check.", "Another cut of this face gives 1.9 J/m².", "The remaining notes are on the crystal's structure and ground state.", "The magnetic order is undecided, since the lowest states are too close to rank with confidence. DFT often gives a metal weak moments that the real one lacks, so this one's may not be real."]}, "run_times": {"this_property": ["The learned potential PET-OMat, first guess at the structure, which DFT may not use (5 atoms): 8 s on 4 vCPUs (AMD EPYC).", "The learned potential PET-OMat, screening and relaxations of candidate slabs, 3 runs (at most 96 atoms): from 35 s (1 face) to 1.7 min (7 faces) on 16 vCPUs, summing to 3.0 min.", "r²SCAN relaxation in a fixed cell, 2 runs (spin-polarised, cell with vacuum, 5 steps): 33 s (15 atoms, 81 k-points) and 1.7 min (40 atoms, 35 k-points) on 16 vCPUs (AMD EPYC).", "r²SCAN single point, 5 runs (spin-polarised): from 31 s (15 atoms, 169 k-points, cell with vacuum) to 5.1 min (50 atoms, 60 k-points, cell with vacuum) on 16 vCPUs (AMD EPYC), summing to 12 min.", "r²SCAN single point, 3 runs (5 atoms, spin-polarised): from 27 s (2,704 k-points) to 91 s (2,700 k-points) on 4 vCPUs (AMD EPYC), summing to 3.4 min.", "r²SCAN relaxation in a fixed cell, 2 runs (spin-polarised, cell with vacuum, 7 steps): 8.9 min (25 atoms, 49 k-points) and 11 min (20 atoms, 63 k-points) on 16 vCPUs (AMD EPYC).", "r²SCAN relaxation in a fixed cell (50 atoms, 28 k-points, spin-polarised, cell with vacuum, 6 steps): 2.9 h on 32 vCPUs (Intel Xeon).", "r²SCAN single point (20 atoms, 130 k-points, spin-polarised, cell with vacuum): 4.0 min on 32 vCPUs (AMD EPYC).", "r²SCAN single point (25 atoms, 100 k-points, spin-polarised, cell with vacuum): 22 min on 16 vCPUs (AMD EPYC).", "r²SCAN relaxation in a fixed cell, with its SCF unconverged (50 atoms, 28 k-points, spin-polarised, cell with vacuum): 37 min on 16 vCPUs (AMD EPYC).", "Together these used 120 vCPU-hours.", "These runs were for 5 cuts of its faces together."]}}